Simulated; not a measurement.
{"material": "amorphous Ga₀.₈La₀.₂O₀.₉₁N₀.₃₉ on GaN", "family": "amorphous insulators on GaN and silicon carbide", "design": {"channel": "GaN", "host": "Ga", "guest": "La", "share": 0.2, "nitrogen": 0.3}, "what": "one cell of amorphous Ga₀.₈La₀.₂O₀.₉₁N₀.₃₉", "formula": "Ga40La10N20O45", "method": "Quenched from the melt with the learned potential PET-MAD, which also gave the vibrations, and relaxed with its cell in r²SCAN (our DFT code). The gap with vibrations is from one snapshot, so its difference from the gap at rest is noisy. A gap is at Γ. It passes over one filled level for every 20 anions, and up to as many empty ones that are spread over fewer than ten atoms. The optical permittivity is from r²SCAN in VASP.", "check_against_measurements": {"summary": "Barriers for holes were compared with 18 photoemission values from three groups, mostly of simple oxides on GaN. A change of insulator within one group's values was 0.63 eV off, against 1.03 eV for predicting no change, but among the metal oxides alone it was hardly better than predicting no change. Barriers for electrons failed the same check (1.6 eV off, no better than no change), and oxynitrides, the interface's own dipole and the other properties are unchecked.", "properties": {"barrier for holes": {"bar": "missed, with an error in a change of 0.63 eV, where 0.5 was allowed and predicting no change gives 1.03", "least_change_taken_as_resolved": "0.65 eV"}}, "failed": {"barrier for electrons": "an error in a change of 1.63 eV, against a bar of 0.50 and 1.60 for predicting no change"}}, "known_limit": "Against 12 measured cases on GaN and SiC, ten of this method's conduction edges were within about 0.8 eV, as often high as low. MgO's was about 3 eV too low, and that of an oxide of Al and Ti 1.5 eV too high. So a change in the barrier for electrons between insulators was no better than predicting none.", "caveats": ["By our own rule, a cell is partly crystallised if its cations' strongest Bragg peak is over half a perfect crystal's. Glassy ones have 0.15 to 0.4 of it, and some lie between.", "The hybrid's gaps of these glasses can miss those of real films by about 2 eV either way. Silica's is 9.9 eV against a measured 8.9 (Afanas'ev and Stesmans, 2000), and MgO's barriers on GaN are 2.3 eV for holes and 0.1 for electrons, against a measured 1.2 and 2.8 (Supardan and colleagues, 2019)."], "quench_ps": 14.7, "partly_crystallised": false, "density_g_cm3": 5.351, "optical_permittivity_zz": 4.146, "gap_ev": {"r2scan": 1.991, "hse06": 2.915, "dielectric_dependent_pbe0": 3.57, "dielectric_dependent_pbe0_with_vibrations": 3.464}, "cations": {"Ga": {"anions_around": 4.05, "median_bond_angstrom": 1.901}, "La": {"anions_around": 6.7, "median_bond_angstrom": 2.549}}, "largest_force_left_ev_angstrom": 0.026, "structure_from_learned_potential": {"lattice_angstrom": [[11.703, 0.0, 0.0], [0.0, 11.703, 0.0], [0.0, 0.0, 11.703]], "sites_fractional": [["N", 0.5455, 0.1589, 0.3836], ["Ga", 0.6902, 0.9203, 0.7899], ["N", 0.6344, 0.451, 0.723], ["N", 0.0712, 0.9105, 0.8218], ["Ga", 0.4899, 0.4494, 0.6384], ["O", 0.9355, 0.5055, 0.3034], ["Ga", 0.0994, 0.5628, 0.1031], ["La", 0.7331, 0.6355, 0.8244], ["Ga", 0.9102, 0.0117, 0.459], ["La", 0.3929, 0.2323, 0.9832], ["O", 0.5735, 0.3906, 0.9877], ["Ga", 0.8795, 0.1454, 0.9016], ["O", 0.2132, 0.2843, 0.8542], ["Ga", 0.1115, 0.3248, 0.982], ["O", 0.1626, 0.6875, 0.6097], ["La", 0.7586, 0.9294, 0.1768], ["Ga", 0.7825, 0.099, 0.6461], ["Ga", 0.6381, 0.3361, 0.8421], ["N", 0.7891, 0.7249, 0.2749], ["Ga", 0.2467, 0.5923, 0.8897], ["N", 0.4263, 0.7462, 0.2321], ["N", 0.3113, 0.3695, 0.3434], ["La", 0.0316, 0.5292, 0.6468], ["O", 0.9129, 0.5645, 0.8489], ["O", 0.5036, 0.2528, 0.8145], ["Ga", 0.474, 0.5138, 0.9841], ["O", 0.6577, 0.7744, 0.082], ["N", 0.6141, 0.5225, 0.2425], ["Ga", 0.5193, 0.8313, 0.1241], ["N", 0.5562, 0.8109, 0.47], ["O", 0.7601, 0.257, 0.9151], ["Ga", 0.071, 0.5641, 0.3524], ["N", 0.8897, 0.0751, 0.7602], ["O", 0.6558, 0.5867, 0.4922], ["O", 0.5661, 0.8149, 0.7582], ["O", 0.0157, 0.3242, 0.5643], ["O", 0.3575, 0.4711, 0.8846], ["Ga", 0.3101, 0.6939, 0.6576], ["Ga", 0.2902, 0.0259, 0.2322], ["N", 0.1958, 0.6631, 0.0209], ["La", 0.7813, 0.7685, 0.4712], ["Ga", 0.5413, 0.8911, 0.6087], ["Ga", 0.9028, 0.2893, 0.4611], ["N", 0.3152, 0.044, 0.8584], ["Ga", 0.6747, 0.2145, 0.4741], ["Ga", 0.942, 0.744, 0.2377], ["Ga", 0.6213, 0.384, 0.1493], ["O", 0.4548, 0.6197, 0.6392], ["O", 0.206, 0.9534, 0.1055], ["O", 0.1524, 0.5042, 0.8018], ["N", 0.7696, 0.3262, 0.172], ["Ga", 0.2706, 0.3989, 0.7634], ["O", 0.0437, 0.7219, 0.3581], ["O", 0.3425, 0.8438, 0.6201], ["Ga", 0.7526, 0.2041, 0.0752], ["Ga", 0.3276, 0.9823, 0.7054], ["O", 0.6466, 0.0981, 0.1137], ["O", 0.2029, 0.0388, 0.6143], ["O", 0.348, 0.206, 0.499], ["O", 0.6558, 0.197, 0.6388], ["Ga", 0.7153, 0.6402, 0.1641], ["Ga", 0.5348, 0.1203, 0.2187], ["O", 0.3991, 0.0708, 0.1194], ["Ga", 0.4634, 0.7571, 0.8674], ["Ga", 0.9034, 0.5304, 0.9988], ["N", 0.0112, 0.4276, 0.0645], ["N", 0.8288, 0.1446, 0.4964], ["N", 0.392, 0.5367, 0.1229], ["O", 0.3211, 0.7086, 0.8137], ["La", 0.1526, 0.8723, 0.5075], ["O", 0.0531, 0.0319, 0.3979], ["La", 0.0667, 0.8306, 0.9952], ["O", 0.545, 0.6305, 0.9112], ["Ga", 0.9368, 0.9145, 0.7408], ["Ga", 0.513, 0.6609, 0.501], ["N", 0.3326, 0.4204, 0.6219], ["La", 0.164, 0.2228, 0.4444], ["La", 0.1181, 0.1054, 0.7826], ["O", 0.8136, 0.9342, 0.3663], ["O", 0.5304, 0.3974, 0.4775], ["Ga", 0.4589, 0.8602, 0.3479], ["O", 0.1972, 0.1484, 0.2559], ["Ga", 0.6558, 0.4636, 0.387], ["Ga", 0.5454, 0.1251, 0.7325], ["O", 0.9651, 0.8891, 0.1647], ["Ga", 0.7364, 0.4729, 0.5968], ["N", 0.7569, 0.3667, 0.4694], ["Ga", 0.465, 0.5899, 0.2602], ["O", 0.1422, 0.5007, 0.4735], ["O", 0.1774, 0.5402, 0.2355], ["N", 0.4099, 0.8237, 0.0054], ["O", 0.4021, 0.5896, 0.4105], ["Ga", 0.9162, 0.3797, 0.2133], ["O", 0.8399, 0.5884, 0.6249], ["O", 0.9714, 0.6613, 0.0965], ["Ga", 0.2896, 0.4237, 0.1963], ["O", 0.9438, 0.8965, 0.5757], ["O", 0.8596, 0.0853, 0.0501], ["O", 0.9757, 0.2641, 0.313], ["N", 0.3397, 0.9658, 0.3761], ["Ga", 0.3285, 0.9636, 0.9941], ["O", 0.703, 0.9478, 0.6291], ["N", 0.4644, 0.0319, 0.6287], ["Ga", 0.2987, 0.4737, 0.4687], ["O", 0.554, 0.942, 0.2389], ["O", 0.2387, 0.3295, 0.079], ["Ga", 0.3305, 0.698, 0.1041], ["O", 0.8147, 0.8293, 0.8142], ["O", 0.5001, 0.2803, 0.177], ["O", 0.6242, 0.0456, 0.8449], ["Ga", 0.4405, 0.2903, 0.3934], ["O", 0.028, 0.1929, 0.9556], ["La", 0.0284, 0.0872, 0.1954], ["Ga", 0.4235, 0.0725, 0.4742], ["O", 0.7551, 0.5636, 0.0306]]}, "structure_after_r2scan": {"lattice_angstrom": [[11.97, -0.122, -0.081], [-0.122, 11.859, -0.068], [-0.081, -0.068, 11.323]], "sites_fractional": [["N", 0.5411, 0.1614, 0.3865], ["Ga", 0.6885, 0.9185, 0.7861], ["N", 0.6337, 0.4527, 0.7248], ["N", 0.0635, 0.9095, 0.8262], ["Ga", 0.4906, 0.4503, 0.6401], ["O", 0.9451, 0.5022, 0.3125], ["Ga", 0.1012, 0.5625, 0.1029], ["La", 0.7325, 0.6378, 0.8303], ["Ga", 0.9074, 0.0184, 0.4581], ["La", 0.3877, 0.2347, 0.9833], ["O", 0.5769, 0.3966, 0.9842], ["Ga", 0.8785, 0.149, 0.9031], ["O", 0.2014, 0.2833, 0.8459], ["Ga", 0.1077, 0.3254, 0.9802], ["O", 0.1642, 0.6989, 0.6047], ["La", 0.7583, 0.9289, 0.1718], ["Ga", 0.7816, 0.0986, 0.6454], ["Ga", 0.64, 0.3352, 0.8405], ["N", 0.7946, 0.7245, 0.2796], ["Ga", 0.2502, 0.5828, 0.8891], ["N", 0.432, 0.7418, 0.2302], ["N", 0.3106, 0.3669, 0.3409], ["La", 0.0225, 0.5334, 0.6466], ["O", 0.9127, 0.5643, 0.8446], ["O", 0.5085, 0.2468, 0.8201], ["Ga", 0.4743, 0.5107, 0.979], ["O", 0.6589, 0.77, 0.081], ["N", 0.614, 0.5239, 0.2383], ["Ga", 0.5235, 0.8259, 0.1212], ["N", 0.5523, 0.8081, 0.4717], ["O", 0.7606, 0.257, 0.9146], ["Ga", 0.0785, 0.5679, 0.3564], ["N", 0.8909, 0.0753, 0.7602], ["O", 0.6509, 0.5876, 0.4938], ["O", 0.5673, 0.8118, 0.757], ["O", 0.0092, 0.3362, 0.565], ["O", 0.3554, 0.4622, 0.8817], ["Ga", 0.3086, 0.6956, 0.6537], ["Ga", 0.29, 0.0253, 0.2359], ["N", 0.198, 0.6582, 0.0196], ["La", 0.7707, 0.7791, 0.4784], ["Ga", 0.5195, 0.8843, 0.6124], ["Ga", 0.898, 0.2935, 0.4598], ["N", 0.3134, 0.0498, 0.8655], ["Ga", 0.6735, 0.2177, 0.4757], ["Ga", 0.9429, 0.7453, 0.2393], ["Ga", 0.6246, 0.3849, 0.1457], ["O", 0.4483, 0.6176, 0.6385], ["O", 0.2138, 0.9463, 0.1069], ["O", 0.1544, 0.5014, 0.7927], ["N", 0.7702, 0.3327, 0.1747], ["Ga", 0.2655, 0.3942, 0.7555], ["O", 0.053, 0.7237, 0.3553], ["O", 0.3541, 0.8448, 0.6327], ["Ga", 0.7526, 0.2059, 0.081], ["Ga", 0.3297, 0.9905, 0.7096], ["O", 0.6523, 0.0987, 0.1224], ["O", 0.2042, 0.0325, 0.6186], ["O", 0.3409, 0.1986, 0.4917], ["O", 0.6604, 0.1971, 0.6455], ["Ga", 0.7164, 0.64, 0.1671], ["Ga", 0.5357, 0.1201, 0.2186], ["O", 0.4003, 0.0732, 0.1239], ["Ga", 0.464, 0.7518, 0.8634], ["Ga", 0.9062, 0.5312, 0.9989], ["N", 0.0113, 0.4288, 0.0629], ["N", 0.8262, 0.1495, 0.4934], ["N", 0.3904, 0.5359, 0.1175], ["O", 0.3231, 0.6984, 0.8143], ["La", 0.1463, 0.8738, 0.5048], ["O", 0.0484, 0.0387, 0.3998], ["La", 0.0765, 0.8252, 0.998], ["O", 0.5436, 0.6294, 0.9102], ["Ga", 0.9302, 0.9161, 0.744], ["Ga", 0.5122, 0.6585, 0.4998], ["N", 0.3395, 0.4107, 0.618], ["La", 0.1615, 0.2326, 0.4389], ["La", 0.1162, 0.0991, 0.7872], ["O", 0.8101, 0.9393, 0.3636], ["O", 0.5294, 0.3963, 0.4757], ["Ga", 0.459, 0.8598, 0.346], ["O", 0.1973, 0.1441, 0.2542], ["Ga", 0.6516, 0.4628, 0.3864], ["Ga", 0.5532, 0.1214, 0.7381], ["O", 0.9647, 0.8885, 0.1631], ["Ga", 0.7344, 0.4779, 0.598], ["N", 0.7538, 0.3688, 0.4689], ["Ga", 0.4685, 0.5879, 0.2551], ["O", 0.1506, 0.503, 0.4793], ["O", 0.1814, 0.5409, 0.2375], ["N", 0.4118, 0.8236, 0.0018], ["O", 0.403, 0.5857, 0.4058], ["Ga", 0.9184, 0.3821, 0.2126], ["O", 0.835, 0.5956, 0.6235], ["O", 0.9771, 0.6587, 0.0984], ["Ga", 0.2882, 0.4283, 0.1938], ["O", 0.9398, 0.9, 0.5734], ["O", 0.8568, 0.0905, 0.0557], ["O", 0.974, 0.2628, 0.3084], ["N", 0.3424, 0.961, 0.378], ["Ga", 0.3367, 0.9629, 0.9976], ["O", 0.7032, 0.9526, 0.6254], ["N", 0.4659, 0.0329, 0.6327], ["Ga", 0.302, 0.4733, 0.468], ["O", 0.5557, 0.9392, 0.2367], ["O", 0.235, 0.3313, 0.0758], ["Ga", 0.3323, 0.6966, 0.1019], ["O", 0.8098, 0.8294, 0.812], ["O", 0.5064, 0.2792, 0.1719], ["O", 0.6278, 0.0397, 0.8514], ["Ga", 0.436, 0.2888, 0.3938], ["O", 0.0263, 0.1915, 0.9633], ["La", 0.0275, 0.0856, 0.1895], ["Ga", 0.4233, 0.0728, 0.4752], ["O", 0.762, 0.5662, 0.0304]]}, "run_times": ["r²SCAN and HSE06 on the channel's crystal in our DFT code (4 atoms): 11 s on 16 vCPUs (Intel Xeon).", "melt, quench and vibrations of the glass with PET-MAD, 6 runs (115 atoms): 2,557 to 3,181 s each on 4 vCPUs (AMD EPYC).", "r²SCAN relaxation of the glass in our DFT code, 6 runs (115 atoms): 214 to 681 s each on 16 vCPUs (Intel Xeon).", "levels of the glass in our DFT code, once with HSE06 and twice with dielectric-dependent PBE0, 6 runs (115 atoms): 589 to 1,550 s each on 16 vCPUs (Intel Xeon).", "melt and quench of the insulator on the channel with PET-MAD, 10 runs (303 atoms): 1,294 to 3,641 s each on 16 vCPUs (AMD EPYC).", "r²SCAN relaxation of the stack in our DFT code, 10 runs (393 atoms): 434 to 1,323 s each on 16 vCPUs (Intel Xeon)."]}